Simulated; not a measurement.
{"formula": "Ni2Ge", "space_group": "Pmmn", "property": "band gap", "method": {"name": "HSE06, without phonons or spin–orbit coupling", "program": "dft", "known_error": "In our tests HSE06 closed several narrow gaps, of up to 0.3 eV, and an optical one of 0.75 eV. A zero can also be false where the real crystal has a lower symmetry."}, "caution": "The crystal's structure or ground state is in some doubt; see the notes after the results.", "values": {"band_gap_eV": 0.0}, "structure": {"origin_choice": 2, "cell": {"a": 2.841, "b": 3.818, "c": 6.497}, "sites": [["Ni", "2a", 0.25, 0.25, 0.1138], ["Ni", "2b", 0.25, 0.75, 0.5481], ["Ge", "2a", 0.25, 0.25, 0.758]], "relaxed_in": "r²SCAN", "starting_structure": "a calculated one from the Alexandria database"}, "ground_state": {"method": "r²SCAN", "program": "dft", "energy_above_hull_meV_per_atom": 40, "band_gap_eV": 0.0, "magnetic_order": "none"}, "notes_on_the_results": {"notes": ["The remaining notes are on the crystal's structure and ground state.", "Another structure of this formula, one from the Materials Project in space group Pnma, lies 38 meV per atom below the crystal."]}, "run_times": {"this_property": ["HSE06 single point with band energies (6 atoms, 256 k-points, bands at 7 k-points): 18 s on 16 vCPUs (AMD EPYC)."]}}